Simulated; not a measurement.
{"formula": "LiYNiGe", "space_group": "F-43m", "property": "effective masses", "method": {"name": "r²SCAN without spin–orbit coupling or phonons, as the bare bands' conductivity masses, averaged over each edge's carriers at 300 K", "program": "The DFT code and BoltzTraP2 26.3.1", "known_error": "We have no test on the edges of a gap that may lie between d levels, whose masses depend strongly on the functional."}, "notes": ["The distance to the next band is the least at one k-point, among the states within 0.1 eV of the edge.", "Coordinates of k are in the reciprocal axes of the conventional cell.", "The remaining notes are on the crystal's structure and ground state.", "In an intermetallic compound, boride, carbide or silicide of a transition metal, the gap in r²SCAN can be too wide as well as too narrow."], "structure": {"cell": {"a": 6.271}, "sites": [["Li", "4a", 0, 0, 0], ["Y", "4c", 0.25, 0.25, 0.25], ["Ni", "4b", 0.5, 0.5, 0.5], ["Ge", "4d", 0.75, 0.75, 0.75]], "relaxed_in": "r²SCAN", "starting_structure": "a calculated one from the Open Quantum Materials Database"}, "values": {"electron_mass_mₑ": 0.67, "electron_density_of_states_mass_mₑ": 3.1, "effective_density_of_conduction_states_at_300_K_per_cm3": 1.4e+20, "conduction_bottom_at": "near k = (0.44, 0, 0)", "distance_to_the_next_conduction_band_eV": 1.91, "hole_mass_mₑ": 0.35, "hole_density_of_states_mass_mₑ": 2.0, "effective_density_of_valence_states_at_300_K_per_cm3": 7.3e+19, "valence_top_at": "near k = (0.22, 0.22, 0)", "distance_to_the_next_valence_band_eV": 0.29}, "ground_state": {"method": "r²SCAN", "program": "dft", "energy_above_hull_meV_per_atom": 82, "magnetic_order": "none"}, "run_times": {"this_property": ["r²SCAN single point with band energies, 7 runs (4 atoms, 7×7×7 k-mesh): from 5 s (bands at 2 k-points) to 14 s (bands at 320 k-points) on 4 vCPUs (Intel Xeon), summing to 64 s.", "BoltzTraP2, band interpolation and Boltzmann transport (4 atoms, 4 bands, 698 irreducible k-points): 55 s on 4 vCPUs (AMD EPYC).", "Together these used 7.9 vCPU-minutes."]}}